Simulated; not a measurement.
{"formula": "MnPt4Cu4", "space_group": "I4/mmm", "property": "orbital make-up of the electronic states", "method": {"name": "r²SCAN, with Löwdin's projections of the states", "program": "our DFT code", "known_error": "In our tests on 61 crystals, our DFT code and VASP agreed within 0.05 eV on a centre and 1 point on a share nine times in ten, but another choice of orbitals often changes a share by 10 to 60% of itself, and typically moves a centre by 0.1 eV, or by 0.3 for an early metal's d and 0.7 for a metal's p."}, "notes": ["Our DFT code projects the states on free atoms' orbitals, made orthogonal by Löwdin's method, and our own script averages over energy, so counts and shares are approximate.", "A shell's centre is the mean energy of the middle 80% of its filled states, over all its element's atoms, and its marks are the means around their 10% and 90% points. Its count includes its share of the bonds, so a formally empty shell has one too.", "Energies are from the Fermi level, and states are counted down to −12 eV. A shell may have gaps between its marks, so its centre is a mean and needn't be a level. Weight in a distant band can pull a mark far out, and the centre too.", "Densities of states are of both spins, and are converged to about 5%, except beside narrow peaks and in dips. Those at the Fermi level are averaged over about 0.1 eV, so beside a steep edge they take in its tail.", "The rest of the states lies in shells that aren't named, such as most elements' outer s, or in no orbital, as between the atoms. Most metals' empty p shells aren't projected on, so their neighbours' counts and shares take in part of that weight.", "These states are calculated without spin–orbit coupling, which would split Pt 5d.", "The remaining notes are on the crystal's structure and ground state.", "r²SCAN can give a metal moments that are too large, or that the real one lacks, and can choose the wrong order."], "values": {"filled_shells": {"Mn 3d": {"electrons_per_atom": 5.5, "centre_eV": -2.93, "lower_mark_eV": -4.9, "upper_mark_eV": -1.0}, "Pt 5d": {"electrons_per_atom": 9.1, "centre_eV": -3.19, "lower_mark_eV": -5.6, "upper_mark_eV": -0.8}, "Cu 3d": {"electrons_per_atom": 9.7, "centre_eV": -2.61, "lower_mark_eV": -4.3, "upper_mark_eV": -1.2}}, "states_at_the_fermi_level_per_eV_per_atom": 0.51, "mean_states_per_eV_per_atom_in_ranges_from_the_fermi_level": {"−1.5 to 0 eV": 1.22, "−0.3 to 0 eV": 0.66, "0 to 0.3 eV": 0.38, "0 to 1.5 eV": 0.31}, "shares_at_the_fermi_level_percent": {"Pt 5d": 52, "Cu 3d": 19, "Mn 3d": 6, "the rest": 23}, "states_at_the_fermi_level_per_eV_per_atom_of_its_element": {"Mn 3d": 0.3, "Pt 5d": 0.59, "Cu 3d": 0.21}}, "structure": {"cell": {"a": 8.006, "c": 3.803}, "sites": [["Mn", "2a", 0, 0, 0], ["Pt", "8i", 0.3223, 0, 0], ["Cu", "8h", 0.3337, 0.3337, 0]], "relaxed_in": "r²SCAN", "starting_structure": "a calculated one from the Alexandria database"}, "ground_state": {"method": "r²SCAN", "program": "our DFT code", "energy_above_hull_meV_per_atom": 62, "magnetic_order": "ferromagnetic"}, "notes_on_the_results": {"notes": ["Within 1.5 eV of the Fermi level the density of states, per eV and atom and averaged over about 0.1 eV, is highest (1.88) at the lower end of that range. Within 1.5 eV of the Fermi level it is lowest (0.24) at +0.60 eV."]}, "run_times": {"this_property": ["Our DFT code, r²SCAN single point with density of states (9 atoms, 10×10×10 k-mesh, 19×19×19 k-mesh for the density of states, spin-polarised): 83 s on 16 vCPUs (AMD EPYC)."]}}